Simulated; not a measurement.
{"formula": "CsAgSiAs2", "space_group": "Cmme", "property": "spin–orbit splittings at the band edges", "method": {"name": "r²SCAN with spin–orbit coupling", "program": "dft", "known_error": "In our tests on 11 semiconductors with no atom heavier than tellurium, r²SCAN's split-off energies were typically 5% under the measured ones (in Carrier and Wei, arXiv:cond-mat/0403409), while its gaps are usually too narrow, and its spin splittings have had only one test against measurement (Sakano et al., arXiv:1205.3005)."}, "notes": ["The bands, and so the gap, were made self-consistent with spin–orbit coupling, with no atom moved.", "The crystal has an inversion, which with time reversal keeps every level twofold, so no band's spins are split."], "caution": "The crystal's structure or ground state is in some doubt; see the notes after the results.", "structure": {"cell": {"a": 6.142, "b": 13.63, "c": 6.817}, "sites": [["Cs", "4g", 0, 0.25, 0.2381], ["Ag", "4c", 0, 0, 0], ["Si", "4b", 0.25, 0, 0.5], ["As", "8m", 0, 0.0942, 0.6868]], "relaxed_in": "r²SCAN+rVV10", "starting_structure": "a calculated one from the Alexandria database"}, "values": {"r²SCAN_gap_without_the_coupling_eV": 0.79, "r²SCAN_gap_with_the_coupling_eV": 0.79, "valence_top_at": "Γ", "conduction_bottom_at": "Γ", "valence_spin_splitting_meV": 0, "valence_spin_splitting_coefficient_α_eV_Å": 0, "conduction_spin_splitting_meV": 0, "conduction_spin_splitting_coefficient_α_eV_Å": 0}, "ground_state": {"method": "r²SCAN+rVV10", "program": "dft", "energy_above_hull_meV_per_atom": 8, "magnetic_order": "none"}, "notes_on_the_results": {"notes": ["Without the coupling, neither edge is a threefold level that lies clear of the other bands, so no split-off energy is given.", "The remaining notes are on the crystal's structure and ground state.", "At its size, the gap in r²SCAN+rVV10 is typically 20 to 40% too narrow, by our tests, and can be under half the real one."]}, "run_times": {"this_property": ["r²SCAN single point, 2 runs (10 atoms): 9 s (36 k-points) and 19 s (144 k-points) on 4 vCPUs (Intel Xeon).", "r²SCAN single point with band energies (10 atoms, 96 k-points, bands at 83 k-points): 12 s on 16 vCPUs (Intel Xeon).", "r²SCAN single point with band energies (10 atoms, 96 k-points, bands at 11 k-points): 12 s on 4 vCPUs (Intel Xeon).", "r²SCAN+SOC single point with band energies (10 atoms, 48 k-points, with a search for the band edges over many further k-points): 19 s on 16 vCPUs (Intel Xeon).", "Together these used 11 vCPU-minutes."]}}